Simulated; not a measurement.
{"formula": "C12H12AgN3O5", "space_group": "P-1", "property": "band gap", "method": {"name": "HSE06, without phonons or spin–orbit coupling, but for the values that name the coupling", "program": "dft", "known_error": "In our tests on 80 compounds of Cu or Ag, HSE06 missed the measured gap by 0.35 eV on average, and was usually too narrow."}, "notes": ["Coordinates of k are in the reciprocal axes of the conventional cell."], "caution": "The crystal's structure or ground state is in some doubt; see the notes after the results.", "structure": {"cell": {"a": 6.6, "b": 8.519, "c": 11.607, "alpha": 74.53, "beta": 87.52, "gamma": 74.9}, "sites": [["Ag", "2i", 0.2003, 0.0258, 0.3654], ["C", "2i", -0.0135, -0.0091, 0.1218], ["C", "2i", 0.0488, 0.633, 0.531], ["C", "2i", 0.0771, 0.4585, 0.3954], ["C", "2i", 0.1252, 0.5921, 0.4271], ["C", "2i", 0.1513, 0.4188, 0.2836], ["C", "2i", 0.1906, 0.936, 0.9522], ["C", "2i", 0.1789, 0.9266, 0.0744], ["C", "2i", 0.2077, 0.3158, 0.1255], ["C", "2i", 0.3066, 0.4645, 0.106], ["C", "2i", 0.3127, 0.3292, 0.7995], ["C", "2i", 0.3672, 0.8478, 0.1513], ["C", "2i", 0.394, 0.243, 0.6999], ["O", "2i", 0.179, 0.9843, 0.574], ["O", "2i", 0.2441, 0.5292, 0.2096], ["O", "2i", 0.3748, 0.8251, 0.7289], ["O", "2i", 0.4724, 0.8084, 0.5503], ["O", "2i", 0.4712, 0.2474, 0.8952], ["N", "2i", 0.1266, 0.2957, 0.2467], ["N", "2i", 0.3456, 0.8702, 0.6189], ["N", "2i", 0.3934, 0.8588, 0.2574], ["H", "2i", -0.0273, -0.0161, 0.2164], ["H", "2i", 0.0861, 0.7367, 0.5552], ["H", "2i", 0.0782, 0.339, 0.0621], ["H", "2i", 0.2218, 0.6642, 0.3703], ["H", "2i", 0.2482, 0.5674, 0.0267], ["H", "2i", 0.1634, 0.3084, 0.835], ["H", "2i", 0.3382, 0.887, 0.914], ["H", "2i", 0.3051, 0.4638, 0.7745], ["H", "2i", 0.3005, 0.1607, 0.686], ["H", "2i", 0.3218, 0.2006, 0.1192], ["H", "2i", 0.4018, 0.3325, 0.6139], ["H", "2i", 0.4772, 0.4257, 0.1076]], "relaxed_in": "r²SCAN+rVV10", "starting_structure": "a measured one from the Crystallography Open Database"}, "values": {"band_gap_eV": 3.43, "gap_type": "indirect", "valence_top_at": "zone-boundary point k = (0.5, 0, 0)", "conduction_bottom_at": "zone-boundary point k = (0, 0.5, 0.5)", "least_direct_gap_eV": 3.46, "least_direct_gap_at": "Γ", "band_gap_with_spin_orbit_eV": 3.4}, "ground_state": {"method": "r²SCAN+rVV10", "program": "dft", "energy_above_hull_meV_per_atom": 376, "band_gap_eV": 2.23, "magnetic_order": "none"}, "notes_on_the_results": {"notes": ["The gap with spin–orbit coupling is HSE06's, less the 0.03 eV that the coupling takes from the gap in r²SCAN on this structure.", "The remaining notes are on the crystal's structure and ground state.", "The crystal's relaxation moved far from the starting structure.", "Its volume ends 6% smaller and its cell's a ends 7% shorter than in the measured structure from which it began. The calculation leaves out thermal and zero-point expansion."]}, "run_times": {"this_property": ["HSE06 single point with band energies (66 atoms, 18 k-points, bands at 6 k-points): 44 s on 32 vCPUs (AMD EPYC).", "r²SCAN single point, 2 runs (66 atoms): 10 s (18 k-points) and 26 s (72 k-points) on 16 vCPUs (AMD EPYC).", "r²SCAN single point with band energies, 2 runs (66 atoms, 18 k-points): 30 s (bands at 52 k-points) and 57 s (bands at 111 k-points) on 16 vCPUs (AMD EPYC).", "r²SCAN+SOC single point with band energies (66 atoms, 18 k-points, with a search for the band edges over many further k-points): 35 s on 16 vCPUs (AMD EPYC).", "Together these used 66 vCPU-minutes.", "Of these, the runs added for a study of the band edges with spin–orbit coupling (methods run: r²SCAN, r²SCAN+SOC) used 42 vCPU-minutes.", "A calculation may also rest on runs that weren't added for it."]}}